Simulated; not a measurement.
{"formula": "Mg5Zn2In4", "space_group": "Pbam", "property": "Bader charges", "method": {"name": "r²SCAN, with Bader's analysis of the density", "program": "our DFT code", "known_error": "In our tests on over 100 crystals, our DFT code's and VASP's mean charges of an element differed by 0.01 e in the median, and by about 0.3 e at most, in perchlorates, where our DFT code's match a calculation with all the electrons."}, "notes": ["Sites are numbered by element in the order of the structure's list, and are given only where an element's atoms differ by 0.05 e or more.", "A Bader charge is not an oxidation state: in a salt it's usually smaller, and in an alloy it also counts how the atoms share the space.", "Our own script averages the atoms' charges, and gives any maximum of the density on a bond between two like atoms of a non-metal or metalloid to those atoms.", "Electrons between the atoms, as in an electride, count as an atom's unless the density has a maximum there."], "structure": {"cell": {"a": 8.198, "b": 17.15, "c": 3.305}, "sites": [["Mg", "2a", 0, 0, 0], ["Mg", "4g", 0.1308, 0.4214, 0], ["Mg", "4g", 0.2249, 0.226, 0], ["Zn", "4h", 0.0044, 0.3049, 0.5], ["In", "4h", 0.0763, 0.8525, 0.5], ["In", "4h", 0.209, 0.5693, 0.5]], "relaxed_in": "r²SCAN", "starting_structure": "a calculated one from the Alexandria database"}, "values": {"mean_charges_e": {"Mg": 1.49, "Zn": -1.46, "In": -1.13}, "charges_of_unlike_sites_e": {"In1": -1.05, "In2": -1.21}, "mean_basin_volumes_Å3": {"Mg": 7.5, "Zn": 28.3, "In": 34.6}}, "ground_state": {"method": "r²SCAN", "program": "our DFT code", "energy_above_hull_meV_per_atom": 45, "magnetic_order": "none"}, "run_times": {"this_property": ["Our DFT code, r²SCAN single point with Bader charges (22 atoms, 192 k-points): 43 s on 16 vCPUs (Intel Xeon)."]}}